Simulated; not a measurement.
{"formula": "YMgPtCu", "space_group": "F-43m", "property": "relaxed structure and formation energy", "method": {"name": "r²SCAN", "program": "our DFT code", "known_error": "On alloys and other crystals with few anions or none in our tests, it missed measured formation enthalpies by 0.05 eV per atom and volumes by 1.5% on average. Its competing phases and elements may have used any of our builds. Put on one zero, their energies agreed within 0.13 meV per atom in nine of ten, but about one magnetic run in fifty ended in another state."}, "notes": ["A learned potential took the relaxation's first steps, and DFT finished it. No distortion of lower symmetry was looked for, except any that an order of spins or orbitals brings, so the crystal may be unstable against one.", "The values with spin–orbit coupling rest on a further run, with no atom moved. All the others leave it out. In our tests on six compounds, our DFT code and VASP differed by 0.01 eV per atom on average in the coupling's effect on the formation energy.", "The hull is built from a list of measured and predicted phases of these elements, in the same method. Most of those were relaxed by a learned potential and then loosely by DFT, which in a few left the potential's cell as it was.", "In our tests the cohesive energies of 22 transition metals missed by 0.4 eV per atom on average, and a compound carries its elements' errors in proportion.", "The states at the Fermi level are averaged over about 0.1 eV.", "The formation energy is relative to hcp Y (ferromagnetic in r²SCAN, unlike the real metal; the moments lower that metal by about 40 meV per Y atom), hcp Mg, fcc Pt and fcc Cu.", "Our list of phases has no other structure of this formula, so none was compared."], "values": {"formation_energy_eV_per_atom": -0.65, "energy_above_hull_meV_per_atom": 116, "cohesive_energy_eV_per_atom": 4.5, "band_gap_eV": 0.0, "states_at_fermi_level_per_eV_per_atom": 0.58, "unenhanced_sommerfeld_coefficient_mJ_per_K2_per_mol_of_atoms": 1.38, "density_g_per_cm3": 8.37, "volume_Å3_per_atom": 18.45, "magnetic_order": "none", "formation_energy_with_spin_orbit_eV_per_atom": -0.634, "band_gap_with_spin_orbit_eV": 0.0, "states_at_fermi_level_with_spin_orbit_per_eV_per_atom": 0.54, "dimensions_of_bonding": 3, "is_polar": false, "nearest_neighbours_Å": {"Mg–Pt": 2.88, "Y–Cu": 2.88, "Y–Pt": 2.88}, "neighbours": {"Y": "4 Pt at 2.88 Å, 4 Cu at 2.88 Å and 6 Mg at 3.33 Å", "Mg": "4 Pt at 2.88 Å, 4 Cu at 2.88 Å and 6 Y at 3.33 Å", "Pt": "4 Mg at 2.88 Å, 4 Y at 2.88 Å and 6 Cu at 3.33 Å", "Cu": "4 Y at 2.88 Å, 4 Mg at 2.88 Å and 6 Pt at 3.33 Å"}, "lowest_mixture_of_other_formulas": [{"formula": "YMgPt", "space_group": "Pnma", "share_of_atoms": 0.5, "formation_energy_eV_per_atom": -1.016, "structure_is_from": "our own calculations"}, {"formula": "YMg2Cu9", "space_group": "P6_3/mmc", "share_of_atoms": 0.25, "formation_energy_eV_per_atom": -0.168, "structure_is_from": "the Materials Project"}, {"formula": "YPt", "space_group": "Pnma", "share_of_atoms": 0.125, "formation_energy_eV_per_atom": -1.351, "structure_is_from": "the Materials Project"}, {"formula": "Mg2PtCu3", "space_group": "R-3m", "share_of_atoms": 0.125, "formation_energy_eV_per_atom": -0.379, "structure_is_by_analogy": true}], "energy_above_that_mixture_meV_per_atom": 116}, "structure": {"cell": {"a": 6.658}, "sites": [["Y", "4a", 0, 0, 0], ["Mg", "4b", 0.5, 0.5, 0.5], ["Pt", "4c", 0.25, 0.25, 0.25], ["Cu", "4d", 0.75, 0.75, 0.75]], "relaxed_in": "r²SCAN", "before_relaxation": {"source": "a calculated one from the Alexandria database", "space_group": "F-43m", "cell": {"a": 6.709}, "sites": [["Y", "4a", 0, 0, 0], ["Mg", "4b", 0.5, 0.5, 0.5], ["Pt", "4c", 0.25, 0.25, 0.25], ["Cu", "4d", 0.75, 0.75, 0.75]]}}, "notes_on_the_results": {"notes": ["No lower state came from starting with parallel or opposed spins."]}, "run_times": {"relaxation_and_ground_state": ["The learned potential PET-MAD, first guess at the structure, which DFT may not use (4 atoms): 11 s on 4 vCPUs (AMD EPYC).", "Our DFT code, r²SCAN single point, 8 runs: from 4 s (4 atoms, 432 k-points, light settings) to 13 s (8 atoms, 256 k-points, spin-polarised, light settings) on 4 vCPUs, summing to 56 s.", "Our DFT code, r²SCAN relaxation, 2 runs (4 atoms): 7 s (8×8×8 k-mesh, 4 steps) and 17 s (14×14×14 k-mesh, 3 steps) on 4 vCPUs (Intel Xeon).", "Our DFT code, r²SCAN single point with band energies (4 atoms, 9×9×9 k-mesh, bands at 108 k-points): 11 s on 4 vCPUs (Intel Xeon).", "Our DFT code, r²SCAN single point with density of states (4 atoms, 12×12×12 k-mesh): 10 s on 4 vCPUs (Intel Xeon).", "Our DFT code, r²SCAN+SOC single point with density of states (4 atoms, 12×12×12 k-mesh): 9 s on 16 vCPUs (AMD EPYC).", "Together these used 9.9 vCPU-minutes."]}}